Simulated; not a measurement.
{"formula": "C12H14CoN4O4S2", "space_group": "P-1", "property": "orbital make-up of the electronic states", "method": {"name": "r²SCAN+rVV10, with Löwdin's projections of the states", "program": "our DFT code", "known_error": "In our tests on 61 crystals, our DFT code and VASP agreed within 0.05 eV on a centre and 1 point on a share nine times in ten, but another choice of orbitals often changes a share by 10 to 60% of itself, and typically moves a centre by 0.1 eV, or by 0.3 for an early metal's d and 0.7 for a metal's p."}, "notes": ["Our DFT code projects the states on free atoms' orbitals, made orthogonal by Löwdin's method, and our own script averages over energy, so counts and shares are approximate.", "A shell's centre is the mean energy of the middle 80% of its filled states, over all its element's atoms, and its marks are the means around their 10% and 90% points. Its count includes its share of the bonds, so a formally empty shell has one too.", "What a shell has below the lowest energy that is counted, as in the 2s bands of N, O and F, is left out, so its count can be short.", "Energies are from the valence-band top, and states are counted down to −12 eV. A shell may have gaps between its marks, so its centre is a mean and needn't be a level. Weight in a distant band can pull a mark far out, and the centre too.", "The shares of the highest filled and the lowest empty state are means over any states that are degenerate with them. Those within 0.3 eV can differ, since a flatter band nearby can outweigh that state.", "The rest of the states lies in shells that aren't named, such as most elements' outer s, or in no orbital, as between the atoms. Most metals' empty p shells aren't projected on, so their neighbours' counts and shares take in part of that weight.", "The remaining notes are on the crystal's structure and ground state.", "Without a U, the gap in r²SCAN+rVV10 of a compound with moments on an open d shell can be several times too narrow.", "r²SCAN+rVV10 can choose the wrong magnetic order, or give one to a crystal that really has none."], "caution": "The crystal's structure or ground state is in some doubt; see the notes after the results.", "values": {"filled_shells": {"Co 3d": {"electrons_per_atom": 7.2, "centre_eV": -1.99, "lower_mark_eV": -5.4, "upper_mark_eV": -0.1}, "C 2p": {"electrons_per_atom": 2.5, "centre_eV": -5.69, "lower_mark_eV": -8.9, "upper_mark_eV": -2.7}, "O 2p": {"electrons_per_atom": 4.8, "centre_eV": -5.07, "lower_mark_eV": -9.2, "upper_mark_eV": -2.1}, "N 2p": {"electrons_per_atom": 3.0, "centre_eV": -5.43, "lower_mark_eV": -8.6, "upper_mark_eV": -1.2}, "H 1s": {"electrons_per_atom": 0.5, "centre_eV": -7.27, "lower_mark_eV": -9.5, "upper_mark_eV": -5.0}, "S 3p": {"electrons_per_atom": 4.3, "centre_eV": -2.47, "lower_mark_eV": -6.3, "upper_mark_eV": -0.8}}, "shares_within_0.3_eV_of_the_valence_band_top_percent": {"Co 3d": 75, "S 3p": 13, "N 2p": 5, "C 2p": 3, "O 2p": 3, "the rest": 1}, "shares_within_0.3_eV_of_the_conduction_band_bottom_percent": {"Co 3d": 69, "C 2p": 18, "N 2p": 5, "O 2p": 4, "S 3p": 1, "the rest": 2}, "shares_of_the_highest_filled_state_percent": {"Co 3d": 72, "S 3p": 15, "N 2p": 5, "C 2p": 4, "O 2p": 3, "the rest": 1}, "shares_of_the_lowest_empty_state_percent": {"Co 3d": 78, "C 2p": 14, "N 2p": 3, "O 2p": 3, "S 3p": 1, "the rest": 2}, "other_spins_edge_below_the_valence_band_top_eV": 0.58, "other_spins_edge_above_the_conduction_band_bottom_eV": 0.23, "top_and_bottom_have_opposite_spins": false}, "structure": {"cell": {"a": 5.436, "b": 10.962, "c": 13.431, "alpha": 87.34, "beta": 79.2, "gamma": 88.89}, "sites": [["Co", "2i", 0.0351, 0.2218, 0.4025], ["C", "2i", 0.0391, 0.2331, 0.1658], ["C", "2i", 0.1353, 0.5004, 0.2756], ["C", "2i", 0.1461, 0.9515, 0.2745], ["C", "2i", 0.1437, 0.5795, 0.1922], ["C", "2i", 0.1726, 0.8974, 0.1824], ["C", "2i", 0.2545, 0.2521, 0.5965], ["C", "2i", 0.3558, 0.5842, 0.1162], ["C", "2i", 0.3922, 0.9119, 0.1115], ["C", "2i", 0.4196, 0.0168, 0.8651], ["C", "2i", 0.4442, 0.4934, 0.8743], ["C", "2i", 0.4533, 0.9628, 0.7728], ["C", "2i", 0.461, 0.5736, 0.7913], ["O", "2i", 0.2385, 0.914, 0.5548], ["O", "2i", 0.2529, 0.6458, 0.5602], ["O", "2i", 0.3027, 0.0725, 0.384], ["O", "2i", 0.3232, 0.3477, 0.3612], ["N", "2i", -0.0003, 0.2248, 0.2553], ["N", "2i", 0.1232, 0.2263, 0.5405], ["N", "2i", 0.3328, 0.0193, 0.2949], ["N", "2i", 0.3316, 0.425, 0.2818], ["H", "2i", -0.0203, 0.4925, 0.3389], ["H", "2i", -0.0164, 0.9447, 0.3344], ["H", "2i", -0.019, 0.6374, 0.1897], ["H", "2i", 0.0186, 0.844, 0.1681], ["H", "2i", 0.25, 0.9643, 0.4918], ["H", "2i", 0.2452, 0.0021, 0.918], ["H", "2i", 0.2739, 0.4927, 0.9309], ["H", "2i", 0.3083, 0.6517, 0.4868], ["H", "2i", 0.3163, 0.6379, 0.7781], ["H", "2i", 0.318, 0.905, 0.7491], ["H", "2i", 0.3656, 0.6469, 0.0509], ["H", "2i", 0.4076, 0.6514, 0.5883], ["H", "2i", 0.4066, 0.9073, 0.5714], ["H", "2i", 0.4181, 0.8685, 0.0395], ["S", "2i", 0.0799, 0.246, 0.0433], ["S", "2i", 0.4371, 0.2849, 0.6739]], "relaxed_in": "r²SCAN+rVV10", "starting_structure": "a measured one from the Crystallography Open Database"}, "ground_state": {"method": "r²SCAN+rVV10", "program": "our DFT code", "energy_above_hull_meV_per_atom": 311, "magnetic_order": "ferromagnetic", "kind_of_order_is_decided_in_this_method": false}, "notes_on_the_results": {"notes": ["The remaining notes are on the crystal's structure and ground state.", "Its volume ends 6% smaller than in the measured structure from which it began. The calculation leaves out thermal and zero-point expansion.", "The magnetic order is undecided, since the lowest states are too close to rank with confidence."]}, "run_times": {"this_property": ["Our DFT code, r²SCAN+rVV10 single point with density of states (74 atoms, 45 k-points, 275-point k-mesh for the density of states, spin-polarised): 14 min on 16 vCPUs (Intel Xeon)."]}}